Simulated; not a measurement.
{"formula": "FePt", "space_group": "P4/mmm", "property": "relaxed structure and ground state", "method": {"name": "OFR2", "program": "VASP 6.6.1", "in_general": "The crystal is relaxed with density functional theory in VASP, a plane-wave PAW code, using OFR2, a meta-GGA functional that takes the density's Laplacian in place of the orbitals' kinetic energy, with spin. DFT starts from a learned potential's guess (PET-MAD or PET-OMat) where that lies near the starting structure, and from the starting structure too where the guess goes far. A few collinear magnetic orders are tried wherever a moment survives, and the relaxation keeps the starting symmetry unless such an order lowers it. All this is at 0 K, for perfectly ordered crystals, without zero-point energy, spin–orbit coupling, a Hubbard U or long-range dispersion forces. VASP gives the energies, forces and stresses, and our own optimiser moves the atoms and the cell, with the stress corrected for the finite cutoff. In our tests 14 of 17 magnets with up to four atoms gave a result, for 4 to 38 core-hours each, and most larger ones hadn't after three hours on 16 CPUs. Its stress missed its energy's slope by enough to move the volumes of elemental H, Mn and Fe by 4 to 5%, and its forces on Zr were noisy by up to 0.08 eV/Å. Two elements that it doesn't take here converged in it to energies that seem too low by over 0.1 eV per atom, and a compound could do the same.", "caveats": ["In our tests this functional took one or more elements, which it isn't run on, to energies that seem too low by over 0.1 eV per atom. A compound could do the same."]}, "caution": "Some of these results are doubtful; see the notes after them.", "values": {"volume_Å3_per_atom": 13.53, "density_g_per_cm3": 15.4, "formation_energy_eV_per_atom": -0.232, "band_gap_eV": 0.0, "magnetic_order": "antiferromagnetic", "net_spin_moment_μB_per_formula_unit": 0.0, "largest_atomic_spin_moment_μB": 3.06}, "structure": {"cell": {"a": 2.723, "c": 3.65}, "sites": [["Fe", "1a", 0, 0, 0], ["Pt", "1d", 0.5, 0.5, 0.5]], "relaxed_in": "OFR2", "starting_structure": "a measured one from the Crystallography Open Database", "before_relaxation": {"space_group": "P4/mmm", "cell": {"a": 2.722, "c": 3.7}, "sites": [["Fe", "1a", 0, 0, 0], ["Pt", "1d", 0.5, 0.5, 0.5]]}}, "measured": ["Measured at an unlisted temperature: a = 2.722 Å and c = 3.700 Å (Yuasa et al., Journal of the Physical Society of Japan 63, 3129, 1994; COD 1540807). The relaxed volume is 1.3% smaller."], "notes_on_the_results": {"notes": ["Relaxed FePt: space group P4/mmm, 2 atoms in the primitive cell, 13.53 Å³ per atom, 15.40 g/cm³", "Neighbours: Fe has 8 Pt at 2.65 Å and 4 Fe at 2.72 Å [cuboctahedron]. Pt has 8 Fe at 2.65 Å and 4 Pt at 2.72 Å [cuboctahedron].", "Formation energy: −0.232 eV per atom, from ferromagnetic bcc Fe (space group Im-3m) and fcc Pt (space group Fm-3m).", "Magnetism: undecided, since the lowest states are too close to rank with confidence. One has a net moment of 3.3 μB per formula unit, and the results here are for another, which is antiferromagnetic, with no net moment. Spins are parallel out to 2.72 Å, and opposed in all of the Fe–Fe pairs at 3.65 Å and in none at 3.85 Å. The spins form alternating (001) layers, 3.7 Å apart. The moments within atomic spheres, whose radii are about 0.4 of each atom's shortest bond and so grow with it, are Fe ±3.06 μB.", "This is the lowest state found from 11 collinear starts. On the structure relaxed from parallel spins, rougher runs with fewer k-points give the states these energies in meV per Fe, by the share of Fe–Fe pairs that are opposed: this order (none at 2.70 Å, all at 3.73 Å and none at 3.82 Å), −1.1; parallel, 0; none at 2.70 Å, half at 3.73 Å and none at 3.82 Å, +10.2; half at 2.70 Å, none at 3.73 Å and all at 3.82 Å, +13.9; all at 2.70 Å, all at 3.73 Å and none at 3.82 Å, +67. With each relaxed and with the full k-points, this state lies 4.6 meV per Fe below parallel spins. The list leaves out further states, from +38 up.", "Band gap (OFR2): none, so it is a metal. The density of states at the Fermi level, averaged over about 0.1 eV, is 0.62 per eV per atom."]}, "run_times": {"this_calculation": ["VASP, OFR2 single point, 14 runs (light settings): from 57 s (2 atoms, 150 k-points, spin-polarised) to 4.5 min (4 atoms, 686 k-points, spin-polarised) on 4 vCPUs (AMD EPYC), summing to 33 min.", "VASP, OFR2 single point, 3 runs (8 atoms, spin-polarised, light settings): from 2.5 min (392 k-points) to 4.1 min (360 k-points) on 16 vCPUs, summing to 9.6 min.", "The learned potential PET-OMat, finite-difference Hessian to precondition DFT's relaxation, 7 runs: from 7 s (2 atoms) to 13 s (4 atoms) on 4 vCPUs (AMD EPYC), summing to 68 s.", "VASP, OFR2 relaxation, 6 runs (spin-polarised): from 3.9 min (4 atoms, 384 k-points, 4 steps) to 20 min (2 atoms, 3,920 k-points, 3 steps) on 16 vCPUs (AMD EPYC), summing to 47 min.", "VASP, OFR2 relaxation (4 atoms, 1,960 k-points, spin-polarised, 3 steps): 9.2 min on 32 vCPUs (Intel Xeon).", "VASP, OFR2 single point with band energies (4 atoms, 1,960 k-points, bands at 205 k-points, spin-polarised): 5.4 min on 16 vCPUs (AMD EPYC).", "Together these used 24 vCPU-hours."]}}